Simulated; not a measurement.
{"material": "amorphous Zn₀.₈Zr₀.₂O₁.₂ on GaN", "family": "amorphous insulators on GaN and silicon carbide", "design": {"channel": "GaN", "host": "Zn", "guest": "Zr", "share": 0.2, "nitrogen": 0}, "what": "one periodic stack of amorphous Zn₀.₈Zr₀.₂O₁.₂ and GaN(0001), with two interfaces", "formula": "Ga120Zn48Zr12H18N120O81", "method": "Quenched from the melt with the learned potential PET-MAD, and partly relaxed in r²SCAN with the channel's inner planes held. The barriers use this stack's line-up, HSE06 edges for the channel, and dielectric-dependent PBE0 edges for the vibrating glass. The channel is two mirrored halves, whose backs are capped with hydrogen and face each other across a gap.", "check_against_measurements": {"summary": "Barriers for holes were compared with 18 photoemission values from three groups, mostly of simple oxides on GaN. A change of insulator within one group's values was 0.63 eV off, against 1.03 eV for predicting no change, but among the metal oxides alone it was hardly better than predicting no change. Barriers for electrons failed the same check (1.6 eV off, no better than no change), and oxynitrides, the interface's own dipole and the other properties are unchecked.", "properties": {"barrier for holes": {"bar": "missed, with an error in a change of 0.63 eV, where 0.5 was allowed and predicting no change gives 1.03", "least_change_taken_as_resolved": "0.65 eV"}}, "failed": {"barrier for electrons": "an error in a change of 1.63 eV, against a bar of 0.50 and 1.60 for predicting no change"}}, "known_limit": "Against 12 measured cases on GaN and SiC, ten of this method's conduction edges were within about 0.8 eV, as often high as low. MgO's was about 3 eV too low, and that of an oxide of Al and Ti 1.5 eV too high. So a change in the barrier for electrons between insulators was no better than predicting none.", "caveats": ["By our own rule, a cell is partly crystallised if its cations' strongest Bragg peak is over half a perfect crystal's. Glassy ones have 0.15 to 0.4 of it, and some lie between.", "The hybrid's gaps of these glasses can miss those of real films by about 2 eV either way. Silica's is 9.9 eV against a measured 8.9 (Afanas'ev and Stesmans, 2000), and MgO's barriers on GaN are 2.3 eV for holes and 0.1 for electrons, against a measured 1.2 and 2.8 (Supardan and colleagues, 2019)."], "against_photoemission": "This very pair wasn't compared. In the check's ZnO on GaN, the barrier for holes is 0.71 eV below one group's measured value. This design may miss by another amount.", "quench_ps": 14.1, "partly_crystallised": false, "strongest_bragg_peak_of_the_cations": 0.387, "barriers_ev": {"electrons": -0.054, "holes": 0.735}, "r2scan_gap_at_one_k_point_ev": 2.413, "largest_force_left_ev_angstrom": 0.105, "structure_from_learned_potential": {"lattice_angstrom": [[9.567, 5.524, 0.0], [-9.567, 5.524, 0.0], [0.0, 0.0, 46.88]], "sites_fractional": [["Ga", 0.0024, 0.5014, 0.5987], ["Ga", 0.1672, 0.8329, 0.5993], ["Ga", 0.0004, 0.999, 0.5979], ["Ga", 0.1665, 0.3311, 0.5986], ["Ga", 0.3346, 0.6638, 0.5966], ["Ga", 0.3341, 0.1643, 0.5994], ["Ga", 0.5, 0.4992, 0.5991], ["Ga", 0.667, 0.8311, 0.5992], ["Ga", 0.4986, 0.9969, 0.5993], ["Ga", 0.6683, 0.3335, 0.5969], ["Ga", 0.8315, 0.6642, 0.5967], ["Ga", 0.8342, 0.167, 0.5975], ["N", 0.1686, 0.668, 0.5849], ["N", 0.3331, 0.9978, 0.5853], ["N", 0.1682, 0.1654, 0.585], ["N", 0.333, 0.4961, 0.5845], ["N", 0.5019, 0.8332, 0.585], ["N", 0.4995, 0.3322, 0.585], ["N", 0.6651, 0.6654, 0.5844], ["N", 0.8324, 0.998, 0.5848], ["N", 0.6645, 0.1634, 0.5849], ["N", 0.8356, 0.4992, 0.5841], ["N", 0.0011, 0.8318, 0.5849], ["N", 0.0016, 0.3344, 0.5847], ["Ga", 0.1666, 0.667, 0.5432], ["Ga", 0.3334, 0.9997, 0.5435], ["Ga", 0.1672, 0.1667, 0.5433], ["Ga", 0.3333, 0.499, 0.543], ["Ga", 0.5008, 0.8339, 0.5433], ["Ga", 0.4995, 0.3332, 0.5434], ["Ga", 0.6659, 0.6665, 0.5431], ["Ga", 0.833, 0.9994, 0.5433], ["Ga", 0.666, 0.1658, 0.5431], ["Ga", 0.834, 0.4999, 0.5427], ["Ga", 0.0007, 0.8333, 0.5432], ["Ga", 0.0006, 0.3338, 0.5432], ["N", 0.0, 0.5, 0.5294], ["N", 0.1667, 0.8333, 0.5294], ["N", 0.0, 0.0, 0.5294], ["N", 0.1667, 0.3333, 0.5294], ["N", 0.3333, 0.6667, 0.5294], ["N", 0.3333, 0.1667, 0.5294], ["N", 0.5, 0.5, 0.5294], ["N", 0.6667, 0.8333, 0.5294], ["N", 0.5, 0.0, 0.5294], ["N", 0.6667, 0.3333, 0.5294], ["N", 0.8333, 0.6667, 0.5294], ["N", 0.8333, 0.1667, 0.5294], ["Ga", 0.0, 0.5, 0.4877], ["Ga", 0.1667, 0.8333, 0.4877], ["Ga", 0.0, 0.0, 0.4877], ["Ga", 0.1667, 0.3333, 0.4877], ["Ga", 0.3333, 0.6667, 0.4877], ["Ga", 0.3333, 0.1667, 0.4877], ["Ga", 0.5, 0.5, 0.4877], ["Ga", 0.6667, 0.8333, 0.4877], ["Ga", 0.5, 0.0, 0.4877], ["Ga", 0.6667, 0.3333, 0.4877], ["Ga", 0.8333, 0.6667, 0.4877], ["Ga", 0.8333, 0.1667, 0.4877], ["N", 0.1667, 0.6667, 0.474], ["N", 0.3333, 1.0, 0.474], ["N", 0.1667, 0.1667, 0.474], ["N", 0.3333, 0.5, 0.474], ["N", 0.5, 0.8333, 0.474], ["N", 0.5, 0.3333, 0.474], ["N", 0.6667, 0.6667, 0.474], ["N", 0.8333, 1.0, 0.474], ["N", 0.6667, 0.1667, 0.474], ["N", 0.8333, 0.5, 0.474], ["N", 0.0, 0.8333, 0.474], ["N", 1.0, 0.3333, 0.474], ["Ga", 0.1667, 0.6667, 0.4323], ["Ga", 0.3333, 1.0, 0.4323], ["Ga", 0.1667, 0.1667, 0.4323], ["Ga", 0.3333, 0.5, 0.4323], ["Ga", 0.5, 0.8333, 0.4323], ["Ga", 0.5, 0.3333, 0.4323], ["Ga", 0.6667, 0.6667, 0.4323], ["Ga", 0.8333, 1.0, 0.4323], ["Ga", 0.6667, 0.1667, 0.4323], ["Ga", 0.8333, 0.5, 0.4323], ["Ga", 0.0, 0.8333, 0.4323], ["Ga", 1.0, 0.3333, 0.4323], ["N", 0.0, 0.5, 0.4186], ["N", 0.1667, 0.8333, 0.4186], ["N", 0.0, 0.0, 0.4186], ["N", 0.1667, 0.3333, 0.4186], ["N", 0.3333, 0.6667, 0.4186], ["N", 0.3333, 0.1667, 0.4186], ["N", 0.5, 0.5, 0.4186], ["N", 0.6667, 0.8333, 0.4186], ["N", 0.5, 0.0, 0.4186], ["N", 0.6667, 0.3333, 0.4186], ["N", 0.8333, 0.6667, 0.4186], ["N", 0.8333, 0.1667, 0.4186], ["Ga", 0.0, 0.5, 0.3769], ["Ga", 0.1667, 0.8333, 0.3769], ["Ga", 0.0, 0.0, 0.3769], ["Ga", 0.1667, 0.3333, 0.3769], ["Ga", 0.3333, 0.6667, 0.3769], ["Ga", 0.3333, 0.1667, 0.3769], ["Ga", 0.5, 0.5, 0.3769], ["Ga", 0.6667, 0.8333, 0.3769], ["Ga", 0.5, 0.0, 0.3769], ["Ga", 0.6667, 0.3333, 0.3769], ["Ga", 0.8333, 0.6667, 0.3769], ["Ga", 0.8333, 0.1667, 0.3769], ["N", 0.1667, 0.6667, 0.3632], ["N", 0.3333, 1.0, 0.3632], ["N", 0.1667, 0.1667, 0.3632], ["N", 0.3333, 0.5, 0.3632], ["N", 0.5, 0.8333, 0.3632], ["N", 0.5, 0.3333, 0.3632], ["N", 0.6667, 0.6667, 0.3632], ["N", 0.8333, 1.0, 0.3632], ["N", 0.6667, 0.1667, 0.3632], ["N", 0.8333, 0.5, 0.3632], ["N", 0.0, 0.8333, 0.3632], ["N", 1.0, 0.3333, 0.3632], ["H", 0.3333, 1.0, 0.3415], ["H", 0.1667, 0.1667, 0.3415], ["H", 0.3333, 0.5, 0.3415], ["H", 0.5, 0.8333, 0.3415], ["H", 0.6667, 0.6667, 0.3415], ["H", 0.6667, 0.1667, 0.3415], ["H", 0.8333, 0.5, 0.3415], ["H", 0.0, 0.8333, 0.3415], ["H", 1.0, 0.3333, 0.3415], ["Ga", 0.0021, 0.499, 0.0007], ["Ga", 0.1663, 0.835, 0.0021], ["Ga", 0.9993, 0.9985, 0.0013], ["Ga", 0.1694, 0.3365, 0.9966], ["Ga", 0.3318, 0.6673, 0.0014], ["Ga", 0.33, 0.1645, 0.999], ["Ga", 0.5032, 0.5041, 0.9991], ["Ga", 0.6694, 0.8374, 0.0013], ["Ga", 0.5002, 0.0017, 0.0001], ["Ga", 0.6629, 0.3313, 0.9998], ["Ga", 0.8347, 0.6662, 0.0003], ["Ga", 0.8353, 0.1715, 0.0], ["N", 0.1656, 0.6671, 0.0144], ["N", 0.3336, 0.0021, 0.0143], ["N", 0.166, 0.1694, 0.0125], ["N", 0.3347, 0.4999, 0.0128], ["N", 0.5002, 0.8339, 0.0141], ["N", 0.4974, 0.3341, 0.0127], ["N", 0.6689, 0.6684, 0.0133], ["N", 0.8347, 0.0038, 0.0142], ["N", 0.6668, 0.1685, 0.0136], ["N", 0.8323, 0.4976, 0.0133], ["N", 0.9981, 0.8317, 0.0148], ["N", 0.0056, 0.3353, 0.0135], ["Ga", 0.1664, 0.6665, 0.0558], ["Ga", 0.3339, 0.0009, 0.0555], ["Ga", 0.1671, 0.1679, 0.0547], ["Ga", 0.3331, 0.4991, 0.0548], ["Ga", 0.5001, 0.8337, 0.0555], ["Ga", 0.4995, 0.3333, 0.0548], ["Ga", 0.6669, 0.6666, 0.0552], ["Ga", 0.8337, 0.0008, 0.0556], ["Ga", 0.6669, 0.167, 0.0552], ["Ga", 0.8332, 0.4995, 0.0552], ["Ga", 0.9995, 0.8329, 0.0559], ["Ga", 0.0014, 0.3333, 0.055], ["N", 0.0, 0.5, 0.0691], ["N", 0.1667, 0.8333, 0.0691], ["N", 0.0, 0.0, 0.0691], ["N", 0.1667, 0.3333, 0.0691], ["N", 0.3333, 0.6667, 0.0691], ["N", 0.3333, 0.1667, 0.0691], ["N", 0.5, 0.5, 0.0691], ["N", 0.6667, 0.8333, 0.0691], ["N", 0.5, 0.0, 0.0691], ["N", 0.6667, 0.3333, 0.0691], ["N", 0.8333, 0.6667, 0.0691], ["N", 0.8333, 0.1667, 0.0691], ["Ga", 0.0, 0.5, 0.1108], ["Ga", 0.1667, 0.8333, 0.1108], ["Ga", 0.0, 0.0, 0.1108], ["Ga", 0.1667, 0.3333, 0.1108], ["Ga", 0.3333, 0.6667, 0.1108], ["Ga", 0.3333, 0.1667, 0.1108], ["Ga", 0.5, 0.5, 0.1108], ["Ga", 0.6667, 0.8333, 0.1108], ["Ga", 0.5, 0.0, 0.1108], ["Ga", 0.6667, 0.3333, 0.1108], ["Ga", 0.8333, 0.6667, 0.1108], ["Ga", 0.8333, 0.1667, 0.1108], ["N", 0.1667, 0.6667, 0.1245], ["N", 0.3333, 1.0, 0.1245], ["N", 0.1667, 0.1667, 0.1245], ["N", 0.3333, 0.5, 0.1245], ["N", 0.5, 0.8333, 0.1245], ["N", 0.5, 0.3333, 0.1245], ["N", 0.6667, 0.6667, 0.1245], ["N", 0.8333, 1.0, 0.1245], ["N", 0.6667, 0.1667, 0.1245], ["N", 0.8333, 0.5, 0.1245], ["N", 0.0, 0.8333, 0.1245], ["N", 1.0, 0.3333, 0.1245], ["Ga", 0.1667, 0.6667, 0.1662], ["Ga", 0.3333, 1.0, 0.1662], ["Ga", 0.1667, 0.1667, 0.1662], ["Ga", 0.3333, 0.5, 0.1662], ["Ga", 0.5, 0.8333, 0.1662], ["Ga", 0.5, 0.3333, 0.1662], ["Ga", 0.6667, 0.6667, 0.1662], ["Ga", 0.8333, 1.0, 0.1662], ["Ga", 0.6667, 0.1667, 0.1662], ["Ga", 0.8333, 0.5, 0.1662], ["Ga", 0.0, 0.8333, 0.1662], ["Ga", 1.0, 0.3333, 0.1662], ["N", 0.0, 0.5, 0.1799], ["N", 0.1667, 0.8333, 0.1799], ["N", 0.0, 0.0, 0.1799], ["N", 0.1667, 0.3333, 0.1799], ["N", 0.3333, 0.6667, 0.1799], ["N", 0.3333, 0.1667, 0.1799], ["N", 0.5, 0.5, 0.1799], ["N", 0.6667, 0.8333, 0.1799], ["N", 0.5, 0.0, 0.1799], ["N", 0.6667, 0.3333, 0.1799], ["N", 0.8333, 0.6667, 0.1799], ["N", 0.8333, 0.1667, 0.1799], ["Ga", 0.0, 0.5, 0.2216], ["Ga", 0.1667, 0.8333, 0.2216], ["Ga", 0.0, 0.0, 0.2216], ["Ga", 0.1667, 0.3333, 0.2216], ["Ga", 0.3333, 0.6667, 0.2216], ["Ga", 0.3333, 0.1667, 0.2216], ["Ga", 0.5, 0.5, 0.2216], ["Ga", 0.6667, 0.8333, 0.2216], ["Ga", 0.5, 0.0, 0.2216], ["Ga", 0.6667, 0.3333, 0.2216], ["Ga", 0.8333, 0.6667, 0.2216], ["Ga", 0.8333, 0.1667, 0.2216], ["N", 0.1667, 0.6667, 0.2353], ["N", 0.3333, 1.0, 0.2353], ["N", 0.1667, 0.1667, 0.2353], ["N", 0.3333, 0.5, 0.2353], ["N", 0.5, 0.8333, 0.2353], ["N", 0.5, 0.3333, 0.2353], ["N", 0.6667, 0.6667, 0.2353], ["N", 0.8333, 1.0, 0.2353], ["N", 0.6667, 0.1667, 0.2353], ["N", 0.8333, 0.5, 0.2353], ["N", 0.0, 0.8333, 0.2353], ["N", 1.0, 0.3333, 0.2353], ["H", 0.3333, 1.0, 0.257], ["H", 0.1667, 0.1667, 0.257], ["H", 0.3333, 0.5, 0.257], ["H", 0.5, 0.8333, 0.257], ["H", 0.6667, 0.6667, 0.257], ["H", 0.6667, 0.1667, 0.257], ["H", 0.8333, 0.5, 0.257], ["H", 0.0, 0.8333, 0.257], ["H", 1.0, 0.3333, 0.257], ["O", 0.0028, 0.494, 0.9609], ["Zn", 0.9985, 0.1639, 0.6556], ["Zr", 0.2292, 0.6451, 0.8302], ["Zr", 0.6777, 0.4964, 0.6637], ["O", 0.5106, 0.3252, 0.683], ["O", 0.6647, 0.8267, 0.6393], ["Zn", 0.1497, 0.9895, 0.6603], ["Zn", 0.7154, 0.3893, 0.7493], ["O", 0.5599, 0.9838, 0.7945], ["O", 0.1847, 0.3535, 0.9559], ["O", 0.7237, 0.6497, 0.8438], ["O", 0.8606, 0.3314, 0.741], ["O", 0.9971, 0.7547, 0.8682], ["O", 0.6765, 0.3416, 0.6364], ["O", 0.0244, 0.6649, 0.919], ["Zr", 0.2216, 0.8691, 0.878], ["Zn", 0.9904, 0.673, 0.658], ["O", 0.3264, 0.1578, 0.9593], ["Zn", 0.7301, 0.1938, 0.8923], ["Zn", 0.1889, 0.1795, 0.9268], ["O", 0.2162, 0.9722, 0.7726], ["Zn", 0.2489, 0.3451, 0.8254], ["Zn", 0.4948, 0.4746, 0.7089], ["O", 0.3339, 0.4595, 0.6863], ["Zn", 0.6489, 0.6926, 0.9374], ["O", 0.4225, 0.3309, 0.7397], ["O", 0.4397, 0.1337, 0.8075], ["O", 0.6742, 0.8506, 0.9617], ["O", 0.845, 0.181, 0.9613], ["O", 0.4239, 0.8848, 0.8583], ["O", 0.0956, 0.1977, 0.7425], ["O", 0.1649, 0.6489, 0.8708], ["O", 0.5803, 0.8639, 0.6895], ["O", 0.8898, 0.0635, 0.6887], ["O", 0.9095, 0.97, 0.8527], ["Zn", 0.8311, 0.829, 0.7765], ["O", 0.4092, 0.0351, 0.7231], ["Zn", 0.8478, 0.3406, 0.6587], ["Zn", 0.0497, 0.431, 0.7669], ["Zr", 0.7476, 0.1364, 0.7719], ["O", 0.8203, 0.6561, 0.636], ["Zn", 0.2666, 0.2516, 0.7654], ["Zr", 0.0008, 0.8372, 0.9352], ["Zn", 0.1635, 0.4935, 0.6585], ["O", 0.1381, 0.4262, 0.8359], ["Zn", 0.4222, 0.2532, 0.8754], ["O", 0.7017, 0.0237, 0.7367], ["O", 0.9364, 0.7562, 0.7981], ["Zn", 0.9367, 0.3383, 0.8284], ["Zn", 0.1646, 0.3551, 0.7129], ["O", 0.3231, 0.6667, 0.9617], ["Zr", 0.4151, 0.0154, 0.7665], ["O", 0.4918, 0.9891, 0.6397], ["O", 0.3709, 0.3057, 0.9099], ["O", 0.5026, 0.5017, 0.6387], ["Zn", 0.4932, 0.3273, 0.8098], ["O", 0.7671, 0.5143, 0.9009], ["Zr", 0.5517, 0.539, 0.7643], ["Zn", 0.0008, 0.3079, 0.937], ["Zn", 0.528, 0.7998, 0.7945], ["O", 0.9437, 0.2702, 0.7903], ["Zn", 0.5018, 0.8492, 0.8927], ["O", 0.8947, 0.3679, 0.9069], ["O", 0.161, 0.9676, 0.9104], ["O", 0.3092, 0.6948, 0.6872], ["Zn", 0.8173, 0.0327, 0.8303], ["O", 0.3325, 0.859, 0.9128], ["Zr", 0.9541, 0.5489, 0.8787], ["Zn", 0.369, 0.1776, 0.7106], ["Zn", 0.3337, 0.684, 0.7296], ["O", 0.338, 0.1569, 0.639], ["Zn", 0.5325, 0.5847, 0.8336], ["Zn", 0.3254, 0.8204, 0.6562], ["Zn", 0.6845, 0.0098, 0.6577], ["O", 0.1943, 0.124, 0.6914], ["O", 0.1647, 0.3258, 0.6385], ["O", 0.0151, 0.3691, 0.6876], ["Zn", 0.7695, 0.673, 0.8827], ["O", 0.838, 0.1731, 0.6367], ["O", 0.5801, 0.2056, 0.8727], ["Zn", 0.8417, 0.019, 0.9461], ["Zr", 0.5255, 0.0729, 0.84], ["Zn", 0.6852, 0.8398, 0.7213], ["Zn", 0.5564, 0.0136, 0.7083], ["Zn", 0.8444, 0.1957, 0.7079], ["Zn", 0.3336, 0.9955, 0.9427], ["Zn", 0.33, 0.3166, 0.6575], ["O", 0.6569, 0.3464, 0.9596], ["O", 0.1017, 0.581, 0.7942], ["O", 0.8832, 0.4748, 0.8398], ["O", 0.1575, 0.8372, 0.9629], ["Zn", 0.993, 0.5035, 0.715], ["O", 0.8241, 0.9961, 0.7897], ["Zr", 0.8348, 0.4824, 0.9393], ["O", 0.6954, 0.5403, 0.7343], ["O", 0.2075, 0.8201, 0.8209], ["O", 0.6356, 0.7085, 0.7899], ["O", 0.325, 0.802, 0.7617], ["Zn", 0.522, 0.1733, 0.6566], ["O", 0.384, 0.4224, 0.79], ["O", 0.8188, 0.8064, 0.9127], ["Zn", 0.0151, 0.137, 0.7814], ["O", 0.1679, 0.8327, 0.6401], ["O", 0.8616, 0.861, 0.7358], ["Zn", 0.8681, 0.9985, 0.8907], ["O", 0.6411, 0.641, 0.6844], ["O", 0.0082, 0.6594, 0.7403], ["O", 0.8412, 0.6547, 0.96], ["O", 0.8502, 0.5116, 0.6844], ["Zr", 0.112, 0.754, 0.7764], ["O", 0.6788, 0.1671, 0.6823], ["O", 0.011, 0.5133, 0.6382], ["O", 0.1679, 0.5048, 0.7354], ["O", 0.4882, 0.6933, 0.9161], ["Zn", 0.2298, 0.0267, 0.8168], ["O", 0.4287, 0.3804, 0.8441], ["Zn", 0.8366, 0.8342, 0.6576], ["Zn", 0.9298, 0.8242, 0.8369], ["O", 0.9704, 0.8166, 0.6832], ["O", 0.3094, 0.0556, 0.8571], ["Zn", 0.4857, 0.3321, 0.9425], ["O", 0.6095, 0.1983, 0.7631], ["O", 0.4902, 0.9934, 0.9613], ["O", 0.5045, 0.6552, 0.7356], ["O", 0.3403, 0.6568, 0.6359], ["O", 0.6959, 0.0082, 0.8982], ["Zr", 0.4791, 0.67, 0.6682], ["Zn", 0.4963, 0.8363, 0.9466], ["Zn", 0.3511, 0.5229, 0.9398], ["O", 0.9838, 0.9701, 0.9624], ["O", 0.171, 0.1624, 0.8045], ["O", 0.4201, 0.6692, 0.8248], ["Zn", 0.0145, 0.0291, 0.7138], ["O", 0.513, 0.5158, 0.9587], ["O", 0.6614, 0.4558, 0.7893], ["Zn", 0.1806, 0.688, 0.9425], ["Zn", 0.8019, 0.5612, 0.8167], ["Zn", 0.8789, 0.7022, 0.7182], ["O", 0.7481, 0.1557, 0.836], ["O", 0.9997, 0.1396, 0.9169], ["O", 0.9986, 0.9974, 0.6372]]}, "structure_after_r2scan": {"lattice_angstrom": [[9.567, 5.524, 0.0], [-9.567, 5.524, 0.0], [0.0, 0.0, 46.88]], "sites_fractional": [["Ga", 0.0036, 0.5016, 0.599], ["Ga", 0.1678, 0.8328, 0.5993], ["Ga", 0.0011, 0.9992, 0.598], ["Ga", 0.167, 0.3316, 0.5989], ["Ga", 0.3366, 0.6641, 0.5963], ["Ga", 0.335, 0.1646, 0.5993], ["Ga", 0.5009, 0.4993, 0.5991], ["Ga", 0.6677, 0.8313, 0.5994], ["Ga", 0.4989, 0.9969, 0.5992], ["Ga", 0.6695, 0.3337, 0.597], ["Ga", 0.8324, 0.6647, 0.597], ["Ga", 0.8345, 0.1668, 0.5976], ["N", 0.1696, 0.6681, 0.585], ["N", 0.3335, 0.998, 0.5852], ["N", 0.169, 0.166, 0.5851], ["N", 0.3338, 0.4959, 0.5845], ["N", 0.5032, 0.8339, 0.5848], ["N", 0.5008, 0.3325, 0.5851], ["N", 0.666, 0.6657, 0.5846], ["N", 0.8334, 0.9983, 0.5849], ["N", 0.6651, 0.1638, 0.5849], ["N", 0.8369, 0.4999, 0.5843], ["N", 0.0017, 0.8319, 0.585], ["N", 0.0022, 0.3346, 0.5849], ["Ga", 0.1666, 0.6671, 0.5433], ["Ga", 0.3334, 0.9998, 0.5435], ["Ga", 0.1673, 0.167, 0.5435], ["Ga", 0.3334, 0.4988, 0.5431], ["Ga", 0.5012, 0.8342, 0.5432], ["Ga", 0.4997, 0.3333, 0.5434], ["Ga", 0.6661, 0.6666, 0.5432], ["Ga", 0.8331, 0.9994, 0.5433], ["Ga", 0.6661, 0.1659, 0.5432], ["Ga", 0.8342, 0.5001, 0.5429], ["Ga", 0.0007, 0.8334, 0.5433], ["Ga", 0.0007, 0.3339, 0.5433], ["N", 0.0, 0.5, 0.5294], ["N", 0.1667, 0.8333, 0.5294], ["N", 0.0, 0.0, 0.5294], ["N", 0.1667, 0.3333, 0.5294], ["N", 0.3333, 0.6667, 0.5294], ["N", 0.3333, 0.1667, 0.5294], ["N", 0.5, 0.5, 0.5294], ["N", 0.6667, 0.8333, 0.5294], ["N", 0.5, 0.0, 0.5294], ["N", 0.6667, 0.3333, 0.5294], ["N", 0.8333, 0.6667, 0.5294], ["N", 0.8333, 0.1667, 0.5294], ["Ga", 0.0, 0.5, 0.4877], ["Ga", 0.1667, 0.8333, 0.4877], ["Ga", 0.0, 0.0, 0.4877], ["Ga", 0.1667, 0.3333, 0.4877], ["Ga", 0.3333, 0.6667, 0.4877], ["Ga", 0.3333, 0.1667, 0.4877], ["Ga", 0.5, 0.5, 0.4877], ["Ga", 0.6667, 0.8333, 0.4877], ["Ga", 0.5, 0.0, 0.4877], ["Ga", 0.6667, 0.3333, 0.4877], ["Ga", 0.8333, 0.6667, 0.4877], ["Ga", 0.8333, 0.1667, 0.4877], ["N", 0.1667, 0.6667, 0.474], ["N", 0.3333, 1.0, 0.474], ["N", 0.1667, 0.1667, 0.474], ["N", 0.3333, 0.5, 0.474], ["N", 0.5, 0.8333, 0.474], ["N", 0.5, 0.3333, 0.474], ["N", 0.6667, 0.6667, 0.474], ["N", 0.8333, 1.0, 0.474], ["N", 0.6667, 0.1667, 0.474], ["N", 0.8333, 0.5, 0.474], ["N", 0.0, 0.8333, 0.474], ["N", 1.0, 0.3333, 0.474], ["Ga", 0.1667, 0.6667, 0.4323], ["Ga", 0.3333, 1.0, 0.4323], ["Ga", 0.1667, 0.1667, 0.4323], ["Ga", 0.3333, 0.5, 0.4323], ["Ga", 0.5, 0.8333, 0.4323], ["Ga", 0.5, 0.3333, 0.4323], ["Ga", 0.6667, 0.6667, 0.4323], ["Ga", 0.8333, 1.0, 0.4323], ["Ga", 0.6667, 0.1667, 0.4323], ["Ga", 0.8333, 0.5, 0.4323], ["Ga", 0.0, 0.8333, 0.4323], ["Ga", 1.0, 0.3333, 0.4323], ["N", 0.0, 0.5, 0.4186], ["N", 0.1667, 0.8333, 0.4186], ["N", 0.0, 0.0, 0.4186], ["N", 0.1667, 0.3333, 0.4186], ["N", 0.3333, 0.6667, 0.4186], ["N", 0.3333, 0.1667, 0.4186], ["N", 0.5, 0.5, 0.4186], ["N", 0.6667, 0.8333, 0.4186], ["N", 0.5, 0.0, 0.4186], ["N", 0.6667, 0.3333, 0.4186], ["N", 0.8333, 0.6667, 0.4186], ["N", 0.8333, 0.1667, 0.4186], ["Ga", 0.0, 0.5, 0.3769], ["Ga", 0.1667, 0.8333, 0.3769], ["Ga", 0.0, 0.0, 0.3769], ["Ga", 0.1667, 0.3333, 0.3769], ["Ga", 0.3333, 0.6667, 0.3769], ["Ga", 0.3333, 0.1667, 0.3769], ["Ga", 0.5, 0.5, 0.3769], ["Ga", 0.6667, 0.8333, 0.3769], ["Ga", 0.5, 0.0, 0.3769], ["Ga", 0.6667, 0.3333, 0.3769], ["Ga", 0.8333, 0.6667, 0.3769], ["Ga", 0.8333, 0.1667, 0.3769], ["N", 0.1667, 0.6667, 0.3632], ["N", 0.3333, 1.0, 0.3632], ["N", 0.1667, 0.1667, 0.3632], ["N", 0.3333, 0.5, 0.3632], ["N", 0.5, 0.8333, 0.3632], ["N", 0.5, 0.3333, 0.3632], ["N", 0.6667, 0.6667, 0.3632], ["N", 0.8333, 1.0, 0.3632], ["N", 0.6667, 0.1667, 0.3632], ["N", 0.8333, 0.5, 0.3632], ["N", 0.0, 0.8333, 0.3632], ["N", 1.0, 0.3333, 0.3632], ["H", 0.3333, 1.0, 0.3415], ["H", 0.1667, 0.1667, 0.3415], ["H", 0.3333, 0.5, 0.3415], ["H", 0.5, 0.8333, 0.3415], ["H", 0.6667, 0.6667, 0.3415], ["H", 0.6667, 0.1667, 0.3415], ["H", 0.8333, 0.5, 0.3415], ["H", 0.0, 0.8333, 0.3415], ["H", 1.0, 0.3333, 0.3415], ["Ga", 0.0001, 0.4987, 0.0003], ["Ga", 0.1644, 0.8353, 0.002], ["Ga", 0.9977, 0.999, 0.0013], ["Ga", 0.1677, 0.3365, 0.9965], ["Ga", 0.3296, 0.6672, 0.0012], ["Ga", 0.3285, 0.1647, 0.9991], ["Ga", 0.5017, 0.5047, 0.9991], ["Ga", 0.6678, 0.8376, 0.0013], ["Ga", 0.4987, 0.0017, 0.0001], ["Ga", 0.6609, 0.3313, 0.9997], ["Ga", 0.8334, 0.6663, 0.0003], ["Ga", 0.8338, 0.1717, 0.0002], ["N", 0.1635, 0.6671, 0.0142], ["N", 0.3321, 0.0021, 0.0142], ["N", 0.1647, 0.1696, 0.0125], ["N", 0.3331, 0.5004, 0.0128], ["N", 0.4984, 0.8337, 0.014], ["N", 0.4961, 0.3345, 0.0128], ["N", 0.6678, 0.6688, 0.0133], ["N", 0.8333, 0.0038, 0.0143], ["N", 0.6652, 0.1688, 0.0137], ["N", 0.8309, 0.4976, 0.0132], ["N", 0.9966, 0.8321, 0.0148], ["N", 0.0044, 0.3357, 0.0135], ["Ga", 0.166, 0.6665, 0.0557], ["Ga", 0.3336, 0.0008, 0.0555], ["Ga", 0.1668, 0.168, 0.0546], ["Ga", 0.3328, 0.4991, 0.0547], ["Ga", 0.4997, 0.8336, 0.0555], ["Ga", 0.4993, 0.3334, 0.0548], ["Ga", 0.6668, 0.6667, 0.0552], ["Ga", 0.8335, 0.0008, 0.0556], ["Ga", 0.6666, 0.167, 0.0552], ["Ga", 0.8331, 0.4995, 0.0551], ["Ga", 0.9993, 0.833, 0.0559], ["Ga", 0.0014, 0.3336, 0.055], ["N", 0.0, 0.5, 0.0691], ["N", 0.1667, 0.8333, 0.0691], ["N", 0.0, 0.0, 0.0691], ["N", 0.1667, 0.3333, 0.0691], ["N", 0.3333, 0.6667, 0.0691], ["N", 0.3333, 0.1667, 0.0691], ["N", 0.5, 0.5, 0.0691], ["N", 0.6667, 0.8333, 0.0691], ["N", 0.5, 0.0, 0.0691], ["N", 0.6667, 0.3333, 0.0691], ["N", 0.8333, 0.6667, 0.0691], ["N", 0.8333, 0.1667, 0.0691], ["Ga", 0.0, 0.5, 0.1108], ["Ga", 0.1667, 0.8333, 0.1108], ["Ga", 0.0, 0.0, 0.1108], ["Ga", 0.1667, 0.3333, 0.1108], ["Ga", 0.3333, 0.6667, 0.1108], ["Ga", 0.3333, 0.1667, 0.1108], ["Ga", 0.5, 0.5, 0.1108], ["Ga", 0.6667, 0.8333, 0.1108], ["Ga", 0.5, 0.0, 0.1108], ["Ga", 0.6667, 0.3333, 0.1108], ["Ga", 0.8333, 0.6667, 0.1108], ["Ga", 0.8333, 0.1667, 0.1108], ["N", 0.1667, 0.6667, 0.1245], ["N", 0.3333, 1.0, 0.1245], ["N", 0.1667, 0.1667, 0.1245], ["N", 0.3333, 0.5, 0.1245], ["N", 0.5, 0.8333, 0.1245], ["N", 0.5, 0.3333, 0.1245], ["N", 0.6667, 0.6667, 0.1245], ["N", 0.8333, 1.0, 0.1245], ["N", 0.6667, 0.1667, 0.1245], ["N", 0.8333, 0.5, 0.1245], ["N", 0.0, 0.8333, 0.1245], ["N", 1.0, 0.3333, 0.1245], ["Ga", 0.1667, 0.6667, 0.1662], ["Ga", 0.3333, 1.0, 0.1662], ["Ga", 0.1667, 0.1667, 0.1662], ["Ga", 0.3333, 0.5, 0.1662], ["Ga", 0.5, 0.8333, 0.1662], ["Ga", 0.5, 0.3333, 0.1662], ["Ga", 0.6667, 0.6667, 0.1662], ["Ga", 0.8333, 1.0, 0.1662], ["Ga", 0.6667, 0.1667, 0.1662], ["Ga", 0.8333, 0.5, 0.1662], ["Ga", 0.0, 0.8333, 0.1662], ["Ga", 1.0, 0.3333, 0.1662], ["N", 0.0, 0.5, 0.1799], ["N", 0.1667, 0.8333, 0.1799], ["N", 0.0, 0.0, 0.1799], ["N", 0.1667, 0.3333, 0.1799], ["N", 0.3333, 0.6667, 0.1799], ["N", 0.3333, 0.1667, 0.1799], ["N", 0.5, 0.5, 0.1799], ["N", 0.6667, 0.8333, 0.1799], ["N", 0.5, 0.0, 0.1799], ["N", 0.6667, 0.3333, 0.1799], ["N", 0.8333, 0.6667, 0.1799], ["N", 0.8333, 0.1667, 0.1799], ["Ga", 0.0, 0.5, 0.2216], ["Ga", 0.1667, 0.8333, 0.2216], ["Ga", 0.0, 0.0, 0.2216], ["Ga", 0.1667, 0.3333, 0.2216], ["Ga", 0.3333, 0.6667, 0.2216], ["Ga", 0.3333, 0.1667, 0.2216], ["Ga", 0.5, 0.5, 0.2216], ["Ga", 0.6667, 0.8333, 0.2216], ["Ga", 0.5, 0.0, 0.2216], ["Ga", 0.6667, 0.3333, 0.2216], ["Ga", 0.8333, 0.6667, 0.2216], ["Ga", 0.8333, 0.1667, 0.2216], ["N", 0.1667, 0.6667, 0.2353], ["N", 0.3333, 1.0, 0.2353], ["N", 0.1667, 0.1667, 0.2353], ["N", 0.3333, 0.5, 0.2353], ["N", 0.5, 0.8333, 0.2353], ["N", 0.5, 0.3333, 0.2353], ["N", 0.6667, 0.6667, 0.2353], ["N", 0.8333, 1.0, 0.2353], ["N", 0.6667, 0.1667, 0.2353], ["N", 0.8333, 0.5, 0.2353], ["N", 0.0, 0.8333, 0.2353], ["N", 1.0, 0.3333, 0.2353], ["H", 0.3333, 1.0, 0.257], ["H", 0.1667, 0.1667, 0.257], ["H", 0.3333, 0.5, 0.257], ["H", 0.5, 0.8333, 0.257], ["H", 0.6667, 0.6667, 0.257], ["H", 0.6667, 0.1667, 0.257], ["H", 0.8333, 0.5, 0.257], ["H", 0.0, 0.8333, 0.257], ["H", 1.0, 0.3333, 0.257], ["O", 0.9977, 0.4924, 0.9605], ["Zn", 0.9979, 0.1645, 0.6559], ["Zr", 0.2158, 0.641, 0.83], ["Zr", 0.6791, 0.4966, 0.6635], ["O", 0.5128, 0.3245, 0.6833], ["O", 0.6654, 0.8266, 0.6394], ["Zn", 0.1509, 0.9893, 0.66], ["Zn", 0.7035, 0.3803, 0.7477], ["O", 0.5616, 0.993, 0.7968], ["O", 0.1811, 0.3531, 0.9558], ["O", 0.7086, 0.647, 0.8445], ["O", 0.8515, 0.3249, 0.7406], ["O", 0.988, 0.7571, 0.8684], ["O", 0.6785, 0.3411, 0.6366], ["O", 0.0199, 0.666, 0.9189], ["Zr", 0.214, 0.8722, 0.8782], ["Zn", 0.9914, 0.675, 0.6586], ["O", 0.3236, 0.1583, 0.9595], ["Zn", 0.7269, 0.1959, 0.8884], ["Zn", 0.1833, 0.1791, 0.9263], ["O", 0.2063, 0.9572, 0.7709], ["Zn", 0.2373, 0.3438, 0.8251], ["Zn", 0.4963, 0.4716, 0.709], ["O", 0.3334, 0.4546, 0.6864], ["Zn", 0.6438, 0.6939, 0.9374], ["O", 0.4147, 0.325, 0.7399], ["O", 0.4257, 0.13, 0.8063], ["O", 0.6708, 0.8516, 0.9618], ["O", 0.8423, 0.1809, 0.9616], ["O", 0.4146, 0.889, 0.8587], ["O", 0.0857, 0.1897, 0.742], ["O", 0.1574, 0.6525, 0.8708], ["O", 0.5683, 0.8554, 0.6892], ["O", 0.881, 0.0496, 0.6876], ["O", 0.8906, 0.9672, 0.8524], ["Zn", 0.8086, 0.8247, 0.7764], ["O", 0.4008, 0.0279, 0.7228], ["Zn", 0.8479, 0.3383, 0.6584], ["Zn", 0.0396, 0.4299, 0.7668], ["Zr", 0.7404, 0.1335, 0.771], ["O", 0.8218, 0.6563, 0.6363], ["Zn", 0.2571, 0.2486, 0.765], ["Zr", 0.9952, 0.8372, 0.9353], ["Zn", 0.1628, 0.4954, 0.6601], ["O", 0.1266, 0.4247, 0.8361], ["Zn", 0.4174, 0.2587, 0.875], ["O", 0.6968, 0.0192, 0.7361], ["O", 0.9153, 0.7519, 0.7988], ["Zn", 0.9248, 0.3341, 0.8291], ["Zn", 0.1613, 0.3502, 0.713], ["O", 0.319, 0.667, 0.9616], ["Zr", 0.4092, 0.0088, 0.7661], ["O", 0.491, 0.9879, 0.6395], ["O", 0.3661, 0.3075, 0.91], ["O", 0.504, 0.5005, 0.6387], ["Zn", 0.4752, 0.3224, 0.81], ["O", 0.762, 0.5183, 0.9013], ["Zr", 0.5416, 0.5327, 0.7645], ["Zn", 0.9957, 0.3092, 0.937], ["Zn", 0.4928, 0.7888, 0.7896], ["O", 0.9331, 0.2685, 0.7905], ["Zn", 0.4952, 0.8521, 0.8924], ["O", 0.8893, 0.3702, 0.9061], ["O", 0.1542, 0.9707, 0.9106], ["O", 0.2962, 0.6802, 0.6861], ["Zn", 0.7951, 0.0265, 0.8296], ["O", 0.325, 0.8606, 0.913], ["Zr", 0.9483, 0.5509, 0.8789], ["Zn", 0.366, 0.1751, 0.7106], ["Zn", 0.3296, 0.675, 0.7287], ["O", 0.3396, 0.1573, 0.6389], ["Zn", 0.5218, 0.5909, 0.832], ["Zn", 0.326, 0.8166, 0.6558], ["Zn", 0.682, 0.0063, 0.6576], ["O", 0.1917, 0.1231, 0.6911], ["O", 0.165, 0.3278, 0.6388], ["O", 0.0081, 0.3562, 0.6875], ["Zn", 0.7596, 0.6745, 0.8832], ["O", 0.837, 0.1712, 0.6367], ["O", 0.5719, 0.2117, 0.8711], ["Zn", 0.8377, 0.0196, 0.9458], ["Zr", 0.5141, 0.0727, 0.8392], ["Zn", 0.678, 0.833, 0.7206], ["Zn", 0.5484, 0.007, 0.708], ["Zn", 0.8396, 0.1862, 0.7076], ["Zn", 0.3308, 0.9971, 0.9428], ["Zn", 0.3265, 0.3124, 0.6579], ["O", 0.6529, 0.3468, 0.9596], ["O", 0.0979, 0.5848, 0.7929], ["O", 0.8822, 0.4812, 0.8394], ["O", 0.1531, 0.8379, 0.9628], ["Zn", 0.9851, 0.4972, 0.7151], ["O", 0.8159, 0.9963, 0.7895], ["Zr", 0.8294, 0.4819, 0.9391], ["O", 0.6863, 0.5334, 0.7344], ["O", 0.1928, 0.8188, 0.8205], ["O", 0.6144, 0.7047, 0.7894], ["O", 0.3641, 0.8046, 0.7614], ["Zn", 0.5223, 0.1721, 0.6567], ["O", 0.3693, 0.4203, 0.7893], ["O", 0.8135, 0.8088, 0.9131], ["Zn", 0.0063, 0.1355, 0.7814], ["O", 0.1683, 0.8319, 0.6402], ["O", 0.8528, 0.854, 0.736], ["Zn", 0.8596, 0.0013, 0.8906], ["O", 0.644, 0.6417, 0.6841], ["O", 0.9987, 0.6534, 0.7413], ["O", 0.8381, 0.6548, 0.9602], ["O", 0.852, 0.5131, 0.685], ["Zr", 0.0812, 0.7493, 0.7787], ["O", 0.6752, 0.1613, 0.6823], ["O", 0.0116, 0.5127, 0.6387], ["O", 0.1588, 0.499, 0.735], ["O", 0.4837, 0.6957, 0.916], ["Zn", 0.2188, 0.0226, 0.8166], ["O", 0.4171, 0.3831, 0.8437], ["Zn", 0.8372, 0.8401, 0.6589], ["Zn", 0.9132, 0.8217, 0.8377], ["O", 0.9701, 0.8172, 0.684], ["O", 0.3003, 0.056, 0.8567], ["Zn", 0.4805, 0.3324, 0.9426], ["O", 0.5988, 0.1928, 0.7622], ["O", 0.4863, 0.9928, 0.9615], ["O", 0.4998, 0.6445, 0.7337], ["O", 0.3471, 0.6594, 0.6354], ["O", 0.6883, 0.0103, 0.8983], ["Zr", 0.4764, 0.6633, 0.668], ["Zn", 0.4935, 0.8375, 0.9463], ["Zn", 0.3473, 0.5232, 0.9399], ["O", 0.981, 0.9713, 0.9624], ["O", 0.1625, 0.1582, 0.804], ["O", 0.4056, 0.6708, 0.8239], ["Zn", 0.0089, 0.0197, 0.7132], ["O", 0.5102, 0.5175, 0.9588], ["O", 0.6464, 0.451, 0.7902], ["Zn", 0.1785, 0.6906, 0.9419], ["Zn", 0.7811, 0.5525, 0.8185], ["Zn", 0.8726, 0.697, 0.7184], ["O", 0.7427, 0.1595, 0.8401], ["O", 0.9942, 0.1415, 0.9166], ["O", 0.0003, 0.9986, 0.6373]]}, "definitions": "The barrier for holes is the channel's valence edge less the insulator's, and that for electrons is the insulator's conduction edge less the channel's. By our own rule, the glass's valence edge passes over one filled level for every 20 anions, which in oxides usually puts it 0.2 to 0.7 eV under the highest, and with nitrogen can put it further. Its conduction edge passes over up to as many empty levels that are spread over fewer than ten atoms.", "run_times": ["r²SCAN and HSE06 on the channel's crystal (4 atoms): 11 s on 16 vCPUs (Intel Xeon).", "melt, quench and vibrations of the glass with PET-MAD, 6 runs (132 atoms): 3,112 to 4,442 s each on 4 vCPUs (AMD EPYC).", "r²SCAN relaxation of the glass in the DFT code, 6 runs (132 atoms): 168 to 598 s each on 16 vCPUs (AMD EPYC).", "levels of the glass in the DFT code, once with HSE06 and twice with dielectric-dependent PBE0, 6 runs (132 atoms): 470 to 1,193 s each on 16 vCPUs (AMD EPYC, Intel Xeon).", "melt and quench of the insulator on the channel with PET-MAD, 10 runs (309 atoms): 808 to 10,649 s each on 16 vCPUs (AMD EPYC, Intel Xeon).", "r²SCAN relaxation of the stack in the DFT code, 10 runs (399 atoms): 396 to 1,175 s each on 16 vCPUs (AMD EPYC, Intel Xeon)."]}